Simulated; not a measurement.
{"formula": "SrMgSbF", "space_group": "P4/nmm", "property": "point defect", "of": {"defect": "F vacancy"}, "method": {"name": "DD-RSH-CAM supercell at one k-point, with the atoms held where r²SCAN left them after a search in PBEsol, and corrected for its size", "program": "Our DFT code for the hybrid's energies, with VASP 6.6.1 for the search and the defect's orbitals, our DFT code for the band gap and the permittivities, and pydefect 0.10.1 for the correction", "known_error": "Seven anion vacancies' levels were 0.2 eV from measured ones on average. Those checks against measurement, and any on this hybrid's levels in the notes, took its energies from VASP, and weren't repeated with our DFT code's, which are used here."}, "notes": ["Charges from +1 to −1 were calculated, in a supercell of 48 atoms whose images lie 10.0 Å apart. There, at one mean-value k-point, away from Γ, VASP relaxed six defect structures with PBEsol, and then, with r²SCAN, the best at each charge that the defect held. A relaxation stops, often at its first step in the second functional, once it is predicted to gain under 4 meV more in the first or 8 meV in the second, and that gain is counted. One that runs out of steps may have up to 50 meV left. The size correction (after Kumagai and Oba) uses a static permittivity of 14.8 to 15.7 by axis.", "In our tests on seven alkali halides, DD-RSH-CAM's gap was within 0.45 eV of the measured one in five, and 0.8 and 1.3 eV too wide in the two fluorides. So this gap may be too wide, and levels may lie nearer one edge or both than is given.", "The remaining notes are on the crystal's structure and ground state.", "The gap in r²SCAN is typically 20 to 30% too narrow, by our tests.", "With spin–orbit coupling a gap in r²SCAN is usually too narrow, so it needn't be nearer the real one than the gap without."], "structure": {"origin_choice": 2, "cell": {"a": 4.467, "c": 9.442}, "sites": [["Sr", "2c", 0.25, 0.25, 0.3725], ["Mg", "2a", 0.75, 0.25, 0], ["Sb", "2c", 0.25, 0.25, 0.8121], ["F", "2b", 0.75, 0.25, 0.5]], "relaxed_in": "r²SCAN", "starting_structure": "a calculated one from the Alexandria database"}, "values": {"host_band_gap_eV": 1.98, "stable_charges": [1, 0], "transition_levels": [{"charges": "+1/0", "above_valence_band_eV": 1.45, "below_conduction_band_eV": 0.53}]}, "ground_state": {"method": "r²SCAN", "program": "our DFT code", "energy_above_hull_meV_per_atom": 24, "magnetic_order": "none"}, "notes_on_the_results": {"notes": ["VASP then ran DD-RSH-CAM on three of the defect's structures and on the perfect cell, with the atoms held. Those are the states that were stable in r²SCAN or might become so, and the hybrid hasn't tested any other charge. The valence-band top is the perfect cell's highest level, moved by r²SCAN's step from its k-point to the true top, and the gap of 2.0 eV is DD-RSH-CAM's by our DFT code. These values leave out spin–orbit coupling, which narrows the ground state's gap by 0.17 eV. DD-RSH-CAM's share of exact exchange falls from 100% at short range to 16% at long range, which is the inverse of the crystal's electronic permittivity, and is half way between at 0.4 Å. Our DFT code then ran each of VASP's DD-RSH-CAM supercells again, with its own PAW files, starting from VASP's spins, and sought no other spin. The hybrid's energies and forces, the potentials for its size corrections and the perfect cell's levels are all our DFT code's. VASP's runs give only the shapes and heights of the defect's orbitals, which decide whether a state counts, and the atoms' shares of the spin.", "As the Fermi level rises through the gap, the defect's charge goes from +1 to 0. (+1/0) lies 1.45 eV above the valence-band top and 0.53 eV below the conduction-band bottom. No negative state was found to be stable in the gap (though the crossing (0/−1) lies only 0.45 eV inside the conduction band).", "Counting from the valence-band top, the study from r²SCAN's energies, in HSE06's gap of 1.7 eV, has (+1/0) at 1.23 eV. That puts (+1/0) 0.46 eV below HSE06's conduction-band bottom.", "At a charge of +1, its 4 nearest Sr (at first 2.54 Å away) move about 0.25 Å outwards. At a charge of 0, with one unpaired electron and 71% of the atoms' spin on four Sr, its 4 nearest Sr (at first 2.54 Å away) move about 0.05 Å outwards."]}, "run_times": {"this_property": ["Our DFT code, r²SCAN DFPT permittivity and Born charges with their ground state (8 atoms, 72 k-points, 200-point k-mesh for the density and further k-points of its own for the field's response): 97 s on 4 vCPUs (AMD EPYC).", "Our DFT code, RPA@r²SCAN dielectric matrix at one q-point with its ground state (8 atoms, 4 k-points, 786 empty bands, 150 eV screening cutoff): 21 s on 16 vCPUs (AMD EPYC).", "Our DFT code, DD-RSH-CAM single point (8 atoms, 75 k-points): 30 s on 16 vCPUs (AMD EPYC).", "Our DFT code, DD-RSH-CAM's screened stand-in single point with band energies (8 atoms, 75 k-points, bands at 3 k-points): 50 s on 16 vCPUs (AMD EPYC).", "Our DFT code, HSE06 single point with band energies (8 atoms, 75 k-points, bands at 3 k-points): 37 s on 16 vCPUs (AMD EPYC).", "Our DFT code, r²SCAN single point with band energies (8 atoms, 147 k-points, bands at 4 k-points): 7 s on 4 vCPUs (AMD EPYC).", "Our DFT code, r²SCAN DFPT Γ-point phonons, permittivity and Born charges with their ground state (8 atoms, 72 k-points, 200-point k-mesh for the density and further k-points of its own for the field's response): 53 s on 16 vCPUs (AMD EPYC).", "pydefect, finite-size charge corrections, 9 runs: 2 to 4 s each on 4 vCPUs, summing to 23 s.", "Our DFT code, DD-RSH-CAM single point of a supercell, 4 runs (1 k-point): from 1.9 min (47 atoms) to 16 min (48 atoms) on 4 vCPUs (Intel Xeon), summing to 27 min.", "Its runs, timed or not, include those on the perfect crystal, and the semilocal search for the defect's structures."]}}